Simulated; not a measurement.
{"material": "amorphous Si₅₀La₃₉Zr₁₁ oxynitride with 20% N", "nominal_atomic_percent": {"La": 14.77, "N": 12.43, "O": 49.71, "Si": 18.93, "Zr": 4.17}, "how_its_cells_were_made": "The learned potential PET-MAD-S 1.6 cooled 6 melts of about 100 atoms (starting temperature 4000 to 4300 K) at 87 to 94 K/ps, with its pressure corrected to DFT's, to 45% of their starting temperature, and then to 300 K in a few ps. VASP, in r²SCAN+rVV10 without spin, then relaxed each glass's atoms and volume at 0 K. Springs kept the hot anions from pairing. So fast a quench leaves more disorder than a real glass has, and the composition may really crystallise or unmix.", "cell": "Number 5 of 6. One cell's values scatter about the glass's.", "atoms_in_the_cell": {"La": 15, "N": 13, "O": 51, "Si": 19, "Zr": 5}, "structure": {"method": "A learned potential's quench, last relaxed in r²SCAN+rVV10 by our DFT code.", "cubic_cell_side_angstrom": 11.221, "positions_angstrom": {"La": [[5.59, 1.08, 0.58], [6.3, 6.75, 0.55], [2.47, 5.36, 6.32], [7.26, 3.27, 4.31], [4.02, 4.25, 2.23], [9.78, 6.54, 3.46], [8.63, 7.43, 8.83], [10.75, 2.46, 4.02], [9.91, 4.49, 7.14], [3.69, 4.04, 9.78], [2.3, 10.67, 5.65], [11.08, 8.82, 0.09], [2.05, 1.15, 1.42], [5.25, 9.08, 9.08], [2.36, 7.59, 3.22]], "N": [[7.91, 2.32, 10.88], [6.09, 8.27, 4.45], [11.09, 8.16, 2.29], [4.26, 9.92, 2.83], [10.07, 5.34, 9.77], [3.0, 8.09, 9.36], [5.21, 2.37, 9.1], [1.18, 4.13, 10.74], [7.96, 10.54, 5.45], [1.13, 6.78, 10.77], [9.91, 10.67, 3.48], [10.78, 1.83, 11.2], [7.19, 0.98, 7.79]], "O": [[6.51, 7.22, 9.6], [3.89, 6.12, 11.15], [10.65, 5.3, 1.33], [3.68, 0.13, 8.25], [9.11, 0.27, 9.64], [3.05, 3.83, 4.5], [5.29, 8.85, 0.39], [3.67, 10.9, 0.35], [6.27, 4.32, 10.64], [0.76, 6.73, 5.11], [7.66, 4.92, 8.07], [5.7, 7.6, 7.03], [6.03, 3.38, 6.73], [8.75, 1.86, 2.94], [6.46, 11.01, 10.08], [0.1, 2.84, 8.59], [4.94, 6.4, 2.74], [3.82, 2.71, 0.53], [1.93, 1.6, 9.94], [1.23, 9.6, 3.99], [4.31, 5.32, 7.8], [8.31, 4.9, 0.79], [7.51, 6.61, 2.81], [9.09, 7.25, 0.12], [1.83, 8.79, 7.0], [1.02, 5.46, 8.19], [6.26, 5.55, 4.93], [2.8, 8.4, 0.91], [4.08, 1.95, 3.05], [1.46, 10.27, 9.32], [9.71, 6.69, 6.9], [2.0, 5.55, 2.0], [9.42, 4.36, 4.58], [0.04, 8.25, 8.61], [0.55, 3.2, 6.11], [4.63, 9.82, 5.93], [6.47, 3.36, 1.88], [7.76, 9.54, 8.44], [2.68, 3.17, 7.66], [6.23, 1.14, 5.33], [3.66, 7.31, 5.34], [9.0, 0.07, 0.96], [1.35, 0.9, 7.48], [3.62, 1.47, 5.69], [9.57, 8.36, 4.89], [1.73, 1.37, 4.02], [7.09, 11.07, 2.64], [0.62, 10.59, 1.58], [8.72, 2.06, 5.82], [0.95, 3.25, 2.14], [10.73, 10.14, 6.1]], "Si": [[7.3, 3.66, 0.51], [2.75, 7.26, 10.82], [7.67, 11.04, 8.98], [0.54, 2.61, 10.17], [9.26, 1.21, 11.0], [0.56, 5.55, 9.76], [9.46, 10.0, 5.05], [0.05, 9.74, 2.86], [8.68, 0.28, 2.55], [1.24, 2.54, 7.4], [4.05, 9.54, 1.2], [6.2, 6.75, 3.75], [3.12, 2.21, 4.33], [7.7, 0.8, 6.13], [1.64, 8.73, 8.62], [9.58, 5.68, 0.11], [4.96, 8.22, 5.72], [2.2, 0.4, 8.84], [0.93, 4.6, 1.22]], "Zr": [[11.1, 8.06, 6.36], [5.86, 10.32, 4.11], [5.03, 1.59, 7.2], [6.03, 5.52, 7.02], [7.0, 3.03, 8.93]]}}, "density": {"method": "The volume that VASP's r²SCAN+rVV10 gave after the learned potential's quench.", "known_error": "It was 4% from the measured density (root mean square) in 45 oxide glasses and dense films.", "g_per_cm3": 4.78}, "thermal_conductivity": {"method": "Calculated by the harmonic theory of Allen and Feldman, in r²SCAN+rVV10 without spin, by our plane-wave PAW DFT code. That relaxed the cell's atoms again at its volume, to 0.003 eV/Å, and found its force constants by perturbation theory, at 500 eV and Γ. They were interpolated to 4×4×4 wavevectors, with the long-ranged forces of the Born charges. A mode's diffusivity sums its couplings to the others by the heat flux, and we gave that sum's delta function a Gaussian's standard deviation of 1.2 meV, which is four spacings of the lower half of the modes. The modes have Bose–Einstein statistics, and the structure is frozen at every temperature. Anharmonicity, the long free paths of sound waves, any electrons' heat and a film's interfaces are left out.", "known_error": "It usually reads low, and it failed its check on films. For about 55 bulk oxide glasses at room temperature, it gave a median 0.8 of the measured value, and 0.65 to 1.1 for eight in ten. About a quarter of those were measured as diffusivities, which we multiplied by our own heat capacities. For 19 oxide and nitride films the median was 0.8 too, but that range was 0.5 to 1.6, and it predicted the changes between one laboratory's films no better than assuming none. In–Zn and In–Ga–Zn oxides read 0.45 to 0.75, and no oxide of Hf or Zr could be checked. Other temperatures are nearly unchecked, and the cold values can be much lower still, as Si₃N₄'s was at 100 K.", "at_300_k_w_per_m_k": 0.702, "along_x_y_and_z_at_300_k_w_per_m_k": [0.652, 0.732, 0.723], "by_temperature_w_per_m_k": {"100 K": 0.372, "150 K": 0.501, "200 K": 0.591, "250 K": 0.655, "300 K": 0.702, "400 K": 0.764, "500 K": 0.801, "600 K": 0.825}}, "dielectric_response": {"method": "Perturbation theory in r²SCAN+rVV10 by our DFT code, on a shifted 2×2×2 mesh, with the ions' part from the harmonic modes at Γ. One soft mode can dominate that part in a cell.", "known_error": "These weren't themselves checked against measurements. In 356 oxide cells both constants were a median 2% above those of a method in VASP, whose static constant erred by about 25% against measured oxides. That one was 1.6 to 1.8 times too high for five of nine films with much La or Zr, and only 0.4 to 0.6 of the four highest measured constants, those of Nb₂O₅, SrTa₂O₆, LaLuO₃ and a bismuth borate.", "electronic_dielectric_constant": 3.82, "static_dielectric_constant": 19.6, "mean_born_charges_e": {"La": 4.12, "N": -2.5, "O": -2.22, "Si": 3.25, "Zr": 4.45}}, "run_times": ["r²SCAN+rVV10 relaxation, perturbation theory with a field and Allen–Feldman sums in our DFT code (103 atoms): 557 s on 16 vCPUs (AMD EPYC)."]}